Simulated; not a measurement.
{"formula": "YPd5As2", "space_group": "Immm", "property": "relaxed structure and formation energy", "method": {"name": "r²SCAN", "program": "dft", "known_error": "On compounds other than oxides and halides in our tests, it missed measured formation enthalpies by 0.06 eV per atom and volumes by 1.6% on average. Its competing phases and elements may have used any of our builds. Put on one zero, their energies agreed within 0.13 meV per atom in nine of ten, but about one magnetic run in fifty ended in another state."}, "notes": ["A learned potential took the relaxation's first steps, and DFT finished it. No distortion of lower symmetry was looked for, except any that an order of spins or orbitals brings, so the crystal may be unstable against one.", "The hull is built from a list of measured and predicted phases of these elements, in the same method. Most of those were relaxed by a learned potential and then loosely by DFT, which in a few left the potential's cell as it was.", "In our tests the cohesive energies of 22 transition metals missed by 0.4 eV per atom on average, and a compound carries its elements' errors in proportion.", "The states at the Fermi level are averaged over about 0.1 eV.", "A label such as Pd1 counts that element's sites, in the structure's order.", "The formation energy is relative to hcp Y (ferromagnetic in r²SCAN, unlike the real metal; the moments lower that metal by about 40 meV per Y atom), fcc Pd (ferromagnetic in r²SCAN, unlike the real metal; the moments lower that metal by about 10 meV per Pd atom) and black As (not its usual form).", "Our list of phases has no other structure of this formula, so none was compared."], "values": {"formation_energy_eV_per_atom": -0.655, "energy_above_hull_meV_per_atom": 64, "cohesive_energy_eV_per_atom": 4.45, "band_gap_eV": 0.0, "states_at_fermi_level_per_eV_per_atom": 0.54, "unenhanced_sommerfeld_coefficient_mJ_per_K2_per_mol_of_atoms": 1.27, "density_g_per_cm3": 9.26, "volume_Å3_per_atom": 17.27, "magnetic_order": "none", "dimensions_of_bonding": 3, "is_polar": false, "nearest_neighbours_Å": {"Pd–As": 2.38, "Y–As": 3.06}, "neighbours": {"Y": "4 As at 3.06 Å and 14 Pd (8 at 3.30 and 6 at 3.61 Å)", "Pd1": "2 As at 2.42 Å (180° apart), 8 Pd at 2.83 Å and 2 Y at 3.61 Å", "Pd2": "3 As (1 at 2.38 and 2 at 2.67 Å), 6 Pd at 2.79 to 2.91 Å and 2 Y at 3.30 Å", "As": "7 Pd (2 at 2.38, 1 at 2.42 and 4 at 2.67 Å) and 2 Y at 3.06 Å"}, "lowest_mixture_of_other_formulas": [{"formula": "Y3Pd7As4", "space_group": "C2/m", "share_of_atoms": 0.477, "formation_energy_eV_per_atom": -0.984, "structure_is_from": "Alexandria"}, {"formula": "Pd3As", "space_group": "I-4", "share_of_atoms": 0.364, "formation_energy_eV_per_atom": -0.368, "structure_is_from": "the Materials Project"}, {"formula": "YPd5As", "space_group": "P4/mmm", "share_of_atoms": 0.159, "formation_energy_eV_per_atom": -0.723, "structure_is_from": "Alexandria"}], "energy_above_that_mixture_meV_per_atom": 64}, "structure": {"cell": {"a": 4.051, "b": 7.225, "c": 9.443}, "sites": [["Y", "2a", 0, 0, 0], ["Pd", "2d", 0.5, 0, 0.5], ["Pd", "8l", 0, 0.1951, 0.3524], ["As", "4j", 0.5, 0, 0.2434]], "relaxed_in": "r²SCAN", "before_relaxation": {"source": "a calculated one from the Alexandria database", "space_group": "Immm", "cell": {"a": 4.079, "b": 7.295, "c": 9.52}, "sites": [["Y", "2a", 0, 0, 0], ["Pd", "2d", 0.5, 0, 0.5], ["Pd", "8l", 0, 0.1949, 0.3518], ["As", "4j", 0.5, 0, 0.2435]]}}, "notes_on_the_results": {"notes": ["Through its 4 As, Y shares edges with 2 Y and 4 Pd, and corners with 20 Pd. Through its 2 As, Pd1 shares corners with 4 Y and 12 Pd (Pd–As–Pd 67 to 112°). Through its 3 As, Pd2 shares edges with 1 Y and 3 Pd, and corners with 4 Y and 12 Pd (Pd–As–Pd 67 to 135°).", "No lower state came from starting with parallel spins."]}, "run_times": {"relaxation_and_ground_state": ["The learned potential PET-MAD, first guess at the structure, which DFT may not use (8 atoms): 10 s on 4 vCPUs (Intel Xeon).", "r²SCAN single point, 5 runs (8 atoms): from 9 s (288 k-points, light settings) to 18 s (720 k-points) on 4 vCPUs (AMD EPYC), summing to 65 s.", "r²SCAN relaxation (8 atoms, 288 k-points, 5 steps): 8 s on 16 vCPUs (AMD EPYC).", "r²SCAN single point with band energies (8 atoms, 360 k-points, bands at 244 k-points): 13 s on 16 vCPUs (AMD EPYC).", "Together these used 11 vCPU-minutes."]}}